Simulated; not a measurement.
{"formula": "La2RhIn8", "space_group": "P4/mmm", "property": "surface energy and work function", "of": {"face": "(1 0 0)", "terminations": ["5 In, with La2RhIn3 at 2.36 Å beneath it as cut", "La2RhIn3, with 5 In at 2.36 Å beneath it as cut"]}, "method": {"name": "r²SCAN on a slab", "program": "dft", "known_error": "In our r²SCAN tests, work functions were 0.2 eV too low on average and up to 0.7 (37 faces of 16 crystals), and five elements' mean surface energies within 21% of measurement; compounds' are untested."}, "notes": ["The surface stress is rough: in our test on one face of a metal, it went from 0.8 to 1.9 N/m with the mesh and the thickness.", "The cut breaks 17.0 In–In (3.32 to 3.38 Å), 13.6 La–In (3.32 to 3.38 Å) and 3.4 Rh–In (2.78 Å) bonds per nm², for the two new faces together.", "The slab's two sides differ, so its energy and stress are their means, and any pair of numbers is in the order of the terminations.", "The slab is bare and stoichiometric. A learned potential (PET-OMat) chose its cut and starting positions, from which r²SCAN relaxed it, with its middle held. A reconstruction may have been missed, and no other thickness was tried."], "structure": {"cell": {"a": 4.72, "c": 12.443}, "sites": [["La", "2g", 0, 0, 0.3055], ["Rh", "1a", 0, 0, 0], ["In", "2e", 0, 0.5, 0.5], ["In", "2h", 0.5, 0.5, 0.3055], ["In", "4i", 0, 0.5, 0.1177]], "relaxed_in": "r²SCAN", "starting_structure": "a measured one from the Crystallography Open Database", "slab": {"atoms": 33, "thickness_A": 14.2, "surface_cell": {"a": 4.72, "b": 12.44, "gamma": 90.0}}}, "values": {"mean_surface_energy_J_per_m2": 0.89, "work_function_eV": [4.17, 3.36], "mean_tensile_surface_stress_averaged_over_directions_N_per_m": 1.2, "outer_atoms_move_out_from_slab_middle_A": [{"In": 0.03}, {"La": 0.04, "Rh": -0.2, "In": {"least": -0.19, "greatest": 0.09}}]}, "ground_state": {"method": "r²SCAN", "program": "dft", "energy_above_hull_meV_per_atom": 1, "magnetic_order": "none"}, "run_times": {"this_property": ["The learned potential PET-OMat, first guess at the structure, which DFT may not use (11 atoms): 10 s on 4 vCPUs (AMD EPYC).", "The learned potential PET-OMat, screening and relaxations of candidate slabs, 3 runs (at most 112 atoms): from 27 s (1 face) to 3.9 min (13 faces) on 16 vCPUs (AMD EPYC), summing to 4.8 min.", "r²SCAN relaxation in a fixed cell, 3 runs (cell with vacuum): from 19 s (11 atoms, 64 k-points, 5 steps) to 90 s (44 atoms, 18 k-points, 6 steps) on 16 vCPUs (AMD EPYC), summing to 2.7 min.", "r²SCAN single point, 5 runs: from 14 s (11 atoms, 864 k-points) to 84 s (44 atoms, 36 k-points, cell with vacuum) on 16 vCPUs (AMD EPYC), summing to 3.9 min.", "r²SCAN single point (11 atoms, 144 k-points, cell with vacuum): 22 s on 4 vCPUs (AMD EPYC).", "Together these used 3.1 vCPU-hours.", "These runs were for 3 cuts of its faces together."]}}